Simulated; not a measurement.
{"formula": "LiTlMnCl6", "space_group": "P312", "property": "altermagnetism and spin splitting", "method": {"name": "r²SCAN+U+rVV10 (U = 1.7 eV on Mn)", "program": "dft", "known_error": "Its classing of a given order agreed with a second analysis for all 137 antiferromagnets in our tests, so it is as sure as the calculated order and structure."}, "notes": ["These values belong to the calculated collinear order, which may well not be the real one, and another order would have others.", "In the calculated order, spins are opposed in all of the Mn–Mn pairs at 5.77 Å and in none at 6.33 Å. The real crystal's pattern can be another.", "The values leave out spin–orbit coupling.", "The remaining notes are on the crystal's structure and ground state.", "In our tests on five chlorides and bromides, the gap in r²SCAN with a U was up to 1.5 eV too narrow.", "r²SCAN+U+rVV10 can choose the wrong magnetic order, or give one to a crystal that really has none."], "values": {"is_altermagnet": false, "largest_spin_moment_within_a_sphere_μB": 4.45}, "structure": {"cell": {"a": 6.332, "c": 5.768}, "sites": [["Li", "1a", 0, 0, 0], ["Tl", "1d", "1/3", "2/3", 0.5], ["Mn", "1e", "2/3", "1/3", 0], ["Cl", "6l", 0.3332, 0.0104, 0.7535]], "relaxed_in": "r²SCAN+U+rVV10 (U = 1.7 eV on Mn)", "starting_structure": "a calculated one from the Alexandria database"}, "ground_state": {"method": "r²SCAN+U+rVV10", "program": "dft", "energy_above_hull_meV_per_atom": 25, "magnetic_order": "antiferromagnetic"}, "notes_on_the_results": {"notes": ["It isn't an altermagnet, since a translation takes one spin's atoms to the other's, which makes the two spins' bands the same at every k-point. None of the orders that were searched is one."]}}